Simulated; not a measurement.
{"reaction": "SiF3(NH2) → SiF2(NH2) + F", "what": "Loss of F from aminotrifluorosilane as a radical, in the gas", "ligands": {"NH2": "amido"}, "about": "Each species is calculated as one uncharged molecule in vacuum, in its lowest form found, whatever its form in a real solid, liquid or vapour. Molecules are chosen to fill series, and some have never been made.", "series": ["Loss of X from Si(NH2)X3 as a radical, in the gas", "Loss of F from SiF3Z as a radical, in the gas"], "method": {"program": "The DFT code, in Gaussian basis sets, with all electrons and scalar relativity (X2C).", "structures": "Shapes, conformers and spins were searched with the learned potential OrbMol-v2. The lowest few of each spin were then relaxed in PBE0-D3(BJ), which also gave the harmonic vibrations. That used x2c-TZVPPall on C and H, and the energies' basis on other atoms.", "energies": "Single points on those structures, each with a search for lower electronic states, in x2c-TZVPPall (quadruple zeta from K on) with added diffuse functions, and with no counterpoise correction. Open shells are unrestricted, and so is a singlet where that lowers it. Each species has the spin that is lowest in ωB97M-V, which is the main method. ωB97M(2) is a double hybrid.", "CCSD(T)": "On restricted Hartree–Fock orbitals, in x2c-TZVPPall, plus MP2's change on going to x2c-QZVPPall with added diffuse functions. Hf to Hg instead have cc-pwCVTZ-PP and cc-pwCVQZ-PP, with core potentials. The valence is correlated, with any shells just under it, and the rest is frozen. It isn't extrapolated to a complete basis.", "thermal_terms": "An ideal gas at 1 bar, of rigid rotors with PBE0-D3(BJ)'s unscaled harmonic vibrations. The entropy of modes under about 100 cm⁻¹ is damped by Grimme's formula. Only one conformer counts, so entropies and free energies of floppy molecules are rough. All the methods share these terms, and the spin–orbit shift.", "charges_and_bond_orders": "Intrinsic charges and spin populations come from the DFT code's own form of intrinsic atomic orbitals, and bond orders are Wiberg–Mayer indices in similar orbitals.", "spin_orbit_coupling": "Only degenerate radicals' first-order lowering is counted, from their PBE0 orbitals, or for a free atom from the DFT code's built-in PBE atom."}, "check_against_measurements": "On 36 measured main-group bond enthalpies (nearly all to H, halogens or alkyls, and none of them to Ga or In), ωB97M-V is off by a mean of 10 kJ/mol (3.1%), and passes the marks that were set beforehand. Its changes between like molecules are 18% off, and 40 of the 40 clear ones have the right sign. The other methods' mean errors are PBE0-D3(BJ) 4.7% on 39, r²SCAN-D4 5.4% on 39, ωB97M(2) 3.3%, CCSD(T) 3.3% on 38. Cases that the two ωB97M functionals were probably fitted to don't count for those.", "check_of_the_search": "Of 139 random reactions that were searched again, with 2.5 times the effort and other random starts, 0 of 263 species and 2 of 32 saddles came out over 4 kJ/mol lower. The largest fall in a barrier was 41 kJ/mol (13%). The reaction enthalpies moved by a mean of 0.1 kJ/mol (0.04%). That leaves out 1 whose repeat hadn't ended.", "products_less_reactants": {"enthalpy_at_298_K_kJ_per_mol": {"ωB97M-V": 683.5, "PBE0-D3(BJ)": 655.0, "r²SCAN-D4": 663.5, "ωB97M(2)": 678.7, "CCSD(T)": 686.9}, "agreement": "The 5 values agree on its sign. They span 32 kJ/mol, or 5% of ωB97M-V's.", "its_parts_kJ_per_mol": {"ωB97M-V electronic energy": 691.5, "spin–orbit shift": -1.7, "PBE0-D3(BJ) zero-point energy": -10.2, "heating to 298 K": 3.9}, "PBE0-D3(BJ)_entropy_at_298_K_J_per_mol_K": 142, "ωB97M-V_Gibbs_energy_at_1_bar_kJ_per_mol": {"298 K": 641, "500 K": 612, "700 K": 582}, "D3(BJ)_dispersion's_part_of_PBE0's_value_kJ_per_mol": 1.4}, "the_broken_bond_in_PBE0-D3(BJ)": {"ligand": "F", "distances_Å": {"Si–F": 1.578}, "bond_order": 0.67, "relaxed_force_constant_N_per_m": 570, "ligand's_intrinsic_charge_e": -0.56, "ligand's_Bader_charge_e": -0.85, "electronic_energy_to_part_the_unrelaxed_fragments_kJ_per_mol": 666, "their_relaxation_afterwards_kJ_per_mol": {"the rest": -4, "the ligand": 0}}, "ceilings_on_the_rate": {"method": "A rough ceiling, as no path was searched: the equilibrium constant, times the rate at which the two products would rejoin if every collision of hard spheres 5 Å across did so, and at most kT/h. A barrier to rejoining, a change of spin or the need to line up makes the real rate lower, perhaps by powers of ten. It's the forward rate alone, in the high-pressure limit, so a small molecule at a reactor's pressure can be far slower, and a surface far faster. The rates aren't checked against measurements, and an error of 10 kJ/mol changes one 8-fold at 300 °C. The methods share their entropies, whose error can be tenfold too, and isn't in the spread.", "200 °C": {"log10_of_the_rate_per_s": {"ωB97M-V": -58.0, "PBE0-D3(BJ)": -54.8, "r²SCAN-D4": -55.8, "ωB97M(2)": -57.5, "CCSD(T)": -58.4}, "spread_across_methods_in_powers_of_ten": 3.5, "in_ωB97M-V": {"set_by": "the products' parting", "ΔH_kJ_per_mol": 684, "log10_of_the_prefactor_of_exp(−ΔH/RT)_per_s": 17.6}}, "300 °C": {"log10_of_the_rate_per_s": {"ωB97M-V": -44.8, "PBE0-D3(BJ)": -42.2, "r²SCAN-D4": -43.0, "ωB97M(2)": -44.4, "CCSD(T)": -45.1}, "spread_across_methods_in_powers_of_ten": 2.9, "in_ωB97M-V": {"set_by": "the products' parting", "ΔH_kJ_per_mol": 685, "log10_of_the_prefactor_of_exp(−ΔH/RT)_per_s": 17.6}}, "400 °C": {"log10_of_the_rate_per_s": {"ωB97M-V": -35.6, "PBE0-D3(BJ)": -33.4, "r²SCAN-D4": -34.0, "ωB97M(2)": -35.2, "CCSD(T)": -35.8}, "spread_across_methods_in_powers_of_ten": 2.5, "in_ωB97M-V": {"set_by": "the products' parting", "ΔH_kJ_per_mol": 685, "log10_of_the_prefactor_of_exp(−ΔH/RT)_per_s": 17.5}}}, "species": [{"species": "SiF3(NH2)", "name": "aminotrifluorosilane", "formula": "H2F3NSi", "spin": "singlet", "starts_relaxed": {"by the learned potential": 24, "by DFT, until clearly higher": 3}, "in_PBE0-D3(BJ)": {"bonds_to_the_centre": [{"ligand": "F", "count": 3, "distances_Å": {"Si–F": 1.574}, "bond_order": 0.68, "relaxed_force_constant_N_per_m": 586, "ligand's_intrinsic_charge_e": -0.55}, {"ligand": "NH2", "count": 1, "distances_Å": {"Si–N": 1.672}, "bond_order": 0.91, "relaxed_force_constant_N_per_m": 495, "ligand's_intrinsic_charge_e": -0.35}], "angles_degrees": {"F–Si–F": [106, 110], "F–Si–N": [109, 110, 116]}, "centre's_charge_e": {"intrinsic": 2.01, "Bader": 3.3}, "dipole_moment_D": 2.81, "highest_filled_level_eV": -8.71, "orbital_gap_eV": 8.16, "zero_point_energy_kJ_per_mol": 92.9, "entropy_at_298_K_J_per_mol_K": 325, "strongest_harmonic_infrared_bands_[cm⁻¹,km/mol]": [[292, 160], [962, 208], [999, 237], [1010, 240], [1577, 78]], "atoms_Å": "Si 0.000 0.000 0.000; F 0.395 -1.449 -0.470; F -0.399 0.886 -1.238; F 1.322 0.638 0.579; N -1.290 -0.088 1.060; H -1.357 -0.803 1.763; H -1.872 0.706 1.259"}}, {"species": "SiF2(NH2)", "name": "amidodifluorosilicon", "formula": "H2F2NSi", "spin": "doublet", "⟨S²⟩_in_ωB97M-V": 0.751, "starts_relaxed": {"by the learned potential": 24, "by DFT, until clearly higher": 3}, "in_PBE0-D3(BJ)": {"bonds_to_the_centre": [{"ligand": "F", "count": 2, "distances_Å": {"Si–F": 1.594}, "bond_order": 0.7, "relaxed_force_constant_N_per_m": 516, "ligand's_intrinsic_charge_e": -0.56}, {"ligand": "NH2", "count": 1, "distances_Å": {"Si–N": 1.703}, "bond_order": 0.98, "relaxed_force_constant_N_per_m": 397, "ligand's_intrinsic_charge_e": -0.33}], "angles_degrees": {"F–Si–F": [109], "F–Si–N": [107]}, "centre's_charge_e": {"intrinsic": 1.44, "Bader": 2.45}, "centre's_intrinsic_spin_population": 0.76, "dipole_moment_D": 2.82, "highest_filled_level_eV": -6.49, "orbital_gap_eV": 4.03, "zero_point_energy_kJ_per_mol": 82.7, "entropy_at_298_K_J_per_mol_K": 309, "strongest_harmonic_infrared_bands_[cm⁻¹,km/mol]": [[438, 197], [912, 160], [943, 174], [1570, 65], [3597, 48]], "atoms_Å": "Si 0.000 0.000 0.000; F 1.083 1.029 0.556; F -1.349 0.785 -0.322; N 0.594 -0.605 -1.477; H -0.025 -1.128 -2.078; H 1.533 -0.971 -1.516"}}, {"species": "F", "name": "fluorine atom", "formula": "F", "smiles": "[F]", "spin": "doublet", "⟨S²⟩_in_ωB97M-V": 0.752}], "run_times": ["search over shapes, conformers and spins, with the learned potential OrbMol-v2, 2 runs (6 to 7 atoms): 19 to 24 s each on 4 vCPUs (AMD EPYC).", "PBE0-D3(BJ) relaxations and vibrations, in the DFT code, 3 runs (1 to 7 atoms): 4 to 77 s each on 4 vCPUs (AMD EPYC).", "single points in four functionals, with PBE0's charges and bond orders, in the DFT code, 3 runs (1 to 7 atoms): 3 to 64 s each on 4 vCPUs (AMD EPYC).", "CCSD(T) in a triple-zeta basis, and MP2 in a quadruple-zeta one, in the DFT code, 2 runs (6 to 7 atoms): 13 to 46 s each on 8 vCPUs (AMD EPYC, Intel Xeon).", "CCSD(T) in a triple-zeta basis, and MP2 in a quadruple-zeta one, in the DFT code (1 atoms): 4 s on 4 vCPUs (AMD EPYC).", "PBE0-D3(BJ) single points of the two unrelaxed fragments, in the DFT code (6 atoms): 7 s on 4 vCPUs (AMD EPYC)."]}